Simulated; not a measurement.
{"material": "A free film of polar orthorhombic (Pca2₁) ZrO2 with (001) faces, 6 layers of cations thick, at its crystal's own lattice, with 1 × (3 O replaced by 2 N) on each face of the cell", "series": ["A free film of polar orthorhombic (Pca2₁) ZrO2 with (001) faces, 6 layers of cations thick, at its crystal's own lattice, with both faces ended alike. What changes is the ending.", "A free film of a compound in the phase polar orthorhombic (Pca2₁) with (001) faces, 6 layers of cations thick, at its crystal's own lattice, with 1 × (3 O replaced by 2 N) on each face of the cell. What changes is the compound.", "A free film of ZrO2 with faces that come from the fluorite cube's {100}, 6 layers of cations thick, at its crystal's own lattice, with 1 × (3 O replaced by 2 N) on each face of the cell. What changes is the phase and its face."], "method": "Plane-wave PAW DFT in VASP 6.6.1, with static nuclei and a 600 eV cutoff, on a neutral periodic film of Zr12O18N4 with 14 Å of vacuum and a dipole correction. It was cut from the crystal's r²SCAN+rVV10 structure (indexed on a cell of 5.273, 5.062 and 5.085 Å at 90.0°, 90.0° and 90.0°), with a face of 5.062 × 5.273 Å at 90.0°. Energies are on a 2×2 k-mesh that is shifted off Γ. Levels are on a 2×2 one with Γ, which can miss a band's edge, and so are HSE06's energies, as differences from r²SCAN+rVV10's. One-shot HSE06 is HSE06's energy and levels on r²SCAN+rVV10's orbitals, without self-consistency. There is no vibrational energy, substrate or electrode. The learned potential PET-MAD, with an electrostatic term of ours, relaxed 1197 arrangements of a face on 1 cut of the crystal, with the inside held, and then 65 whole films. It also relaxed 3 starts made from the forms that like films take at another thickness or strain, in a smaller cell or in a like compound. With steps from PET-MAD, r²SCAN+rVV10 relaxed 6 structures, and this is the lowest. The others ended +0.06, +0.07, +0.15, +0.26 and +0.41 eV from it. One that only DFT keeps may have little or no barrier against leaving its phase. No larger cell was searched, and no other phase unless this film or a like one fell into it. Every atom was free, with no symmetry. The other functionals' values are single points on that structure and on its crystal's. By our own marks, a film keeps its phase if at most a twentieth of its middle layers' bonds break, as few are new, and as vectors they lie within 0.35 Å of the crystal's on average. A bond that moves by over 1.2 Å counts as broken.", "known_errors": ["We have no measured energy for this sort of ending.", "The crystals' ionisation energies in HSE06, one-shot or self-consistent, against 9 from photoemission on oxides and GaN: 7% off on average (our mark is 10%), and 3 are too large in size; the changes between them are 71% off (mark 50%), and 24 of 27 go the right way. This missed our marks.", "A search with twice the effort, from another seed, found a lower form, by over 0.02 J/m², in 3 of 34 films with an ending or moved ions that keep their phase. The largest gain was 0.09 J/m², or 8% of their mean surface energy.", "The records give the forms so found, but a film with no such start may have missed as much.", "In PBEsol, Quantum ESPRESSO's energies for each area differ from VASP's by 1.1% on average, in 82 of our bare films.", "On average over the 319 of our bare ZrO2 films that had both, one-shot HSE06 differs from self-consistent HSE06 by 0.2% in the energy for each area, +0.05 eV (+0.6%) in the ionisation energy and +0.12 eV (+2.4%) in the gap."], "doubts": ["Some of these results are doubtful; see the notes after them."], "thickness_at_the_crystal's_density_nm": 1.53, "r²SCAN+rVV10_phase": "Of the 42 bonds that its middle has as cut, it has broken 2, and it has made 4 new. As vectors they lie 0.63 Å from the crystal's. The coordination there is 6.7. So it has left its phase, as it was cut. Of the compound's crystals that we calculated, each turned and strained to fit, the nearest to its middle is monoclinic (P2₁/c), with the atoms a root-mean-square 0.11 Å off, and the next is non-polar orthorhombic (Pbcn), at 0.38 Å.", "energies": {"about": "The film's energy over that of its crystal and the gases, for the area of its two faces, so it's their mean. The cell takes up 4 NH3 and gives off 6 H2O, as free molecules at 0 K.", "excess_energy_J_per_m2": {"r²SCAN+rVV10": 5.144, "r²SCAN": 4.821, "PBEsol": 4.372, "LDA": 4.885, "one-shot HSE06": 4.389, "HSE06": 4.39, "spread_as_percent_of_the_main_value": 15}, "the_compound's_usual_phase": "monoclinic (P2₁/c)", "the_film's_energy_over_that_phase's_crystal_and_the_gases_meV_per_cation": {"r²SCAN+rVV10": 1463.1, "r²SCAN": 1388.7, "PBEsol": 1266.3, "LDA": 1396.6, "one-shot HSE06": 1281.1, "HSE06": 1281.6}, "its_own_crystal's_part_of_that_meV_per_cation": {"r²SCAN+rVV10": 34.8, "r²SCAN": 50.0, "PBEsol": 52.3, "LDA": 40.1, "one-shot HSE06": 62.4, "HSE06": 62.7}, "coverage": "3.75 × (3 O replaced by 2 N) per nm²", "energy_of_the_change_from_the_bare_film_eV": {"for": "each (3 O replaced by 2 N)", "r²SCAN+rVV10": 5.701, "r²SCAN": 5.656, "PBEsol": 4.996, "LDA": 5.311, "one-shot HSE06": 5.186, "HSE06": 5.188, "methods_agree_on_the_sign": "yes"}}, "r²SCAN+rVV10_stress": {"about": "The film's stress beyond its crystal's, as the mean of its two faces. It's positive where a face would shrink, and x is along the cell's first axis.", "excess_stress_N_per_m": {"xx": -3.98, "yy": -1.09, "xy": 3.9}}, "r²SCAN+rVV10_polarisation": {"the_crystal's_bound_charge_by_formal_charges": "0.91 e on each face of the cell (55 μC/cm²), positive on the bottom"}, "levels_eV": {"the_top's_vacuum_over_the_bottom's": {"r²SCAN+rVV10": -0.52, "r²SCAN": -0.52, "PBEsol": -0.47, "LDA": -0.47, "HSE06": -0.6}, "about_the_edges": "Against the vacuum beside each face. The film's own edges are its last filled and first empty levels, wherever in the film they lie.", "the_film's_own_edges": {"r²SCAN+rVV10": {"top": {"ionisation_energy": 5.85, "electron_affinity": 3.26}, "bottom": {"ionisation_energy": 6.38, "electron_affinity": 3.79}, "gap": 2.59}, "one-shot HSE06": {"top": {"ionisation_energy": 6.4, "electron_affinity": 2.84}, "bottom": {"ionisation_energy": 6.93, "electron_affinity": 3.38}, "gap": 3.55}, "HSE06": {"top": {"ionisation_energy": 6.33, "electron_affinity": 2.9}, "bottom": {"ionisation_energy": 6.93, "electron_affinity": 3.51}, "gap": 3.43}}}, "r²SCAN+rVV10_structure": {"about": "Coordinations are Hoppe's effective ones, with their weighted bond lengths. An anion's charge is Bader's, with its hydrogens'. A face's anions are those down to 1.2 Å under its outer layer of cations.", "space_group_within_0.05_A": "P1", "its_cut_leaves_two_like_faces": false, "the_crystal": {"coordination": 6.8, "bond_A": 2.148, "bader_charge_e": 2.68, "anions": ["4 O on 3 cations at 2.12 Å, -1.33 e", "4 O on 4 cations at 2.19 Å, -1.35 e"]}, "layers_of_cations_from_the_top": {"coordination": [4.9, 6.3, 6.7, 6.7, 6.1, 5.0], "bond_A": [2.083, 2.149, 2.135, 2.127, 2.147, 2.092], "bader_charge_e": [2.53, 2.55, 2.63, 2.67, 2.53, 2.49]}, "spacings_between_them_A": [2.613, 2.229, 2.853, 2.316, 2.531], "their_changes_from_the_crystal's_percent": [2.8, -12.3, 12.2, -8.9, -0.4], "each_face's_anions_and_any_foreign_ones_inside": {"top": ["1 N on 4 cations at 2.19 Å, -1.75 e", "2 O on 2 cations at 2.04 Å, -1.29 e", "1 O on 3 cations at 2.10 Å, -1.33 e"], "bottom": ["1 N on 4 cations at 2.17 Å, -1.73 e", "2 O on 2 cations at 2.05 Å, -1.30 e", "1 O on 3 cations at 2.09 Å, -1.32 e"], "inside": ["2 N on 4 cations at 2.13 Å, -1.68 e"]}, "cell_A": [[5.062, 0.0, 0.0], [0.0, 5.273, 0.0], [0.0, 0.0, 28.9]], "fractional_positions": {"O": "0.4672 0.7881 0.7578; 0.9970 0.2631 0.7341; 0.9274 0.7546 0.6896; 0.4346 0.8190 0.6690; 0.0028 0.8459 0.5981; 0.5155 0.8573 0.5816; 0.4982 0.3583 0.5813; 0.0775 0.9233 0.5123; 0.9382 0.4214 0.5116; 0.4407 0.6082 0.4909; 0.5756 0.1103 0.4892; 0.0039 0.6706 0.4222; 0.0134 0.1694 0.4200; 0.5026 0.6823 0.4040; 0.5091 0.1809 0.3999; 0.4372 0.5631 0.3120; 0.5223 0.0693 0.2734; 0.9903 0.6002 0.2422", "Zr": "0.6897 0.0254 0.7187; 0.2476 0.5627 0.7171; 0.7181 0.5971 0.6297; 0.2961 0.1081 0.6253; 0.2080 0.6029 0.5505; 0.8019 0.1085 0.5502; 0.2992 0.9223 0.4522; 0.7105 0.4240 0.4511; 0.8042 0.9223 0.3747; 0.2040 0.4260 0.3683; 0.7663 0.3864 0.2843; 0.1977 0.8377 0.2835", "N": "0.5007 0.3193 0.6790; 0.9992 0.3459 0.6038; 0.9434 0.6469 0.3324; 0.0185 0.1463 0.3239"}}, "notes_on_the_results": {"doubts": ["This film has left the phase that it was cut from, so its values are those of what it became, and its energy for each area isn't that phase's surface energy. ", "The bare film leaves this phase, so the energy of the change from it includes that, and is only rough. "]}, "run_times": ["a crystal's r²SCAN+rVV10 relaxation in VASP, with steps from PET-MAD, 10 runs (12 to 24 atoms): 274 to 1,537 s each on 16 vCPUs (AMD EPYC, Intel Xeon).", "a search of the faces with the learned potential PET-MAD, 5 runs (34 to 36 atoms): 204 to 636 s each on 16 vCPUs (AMD EPYC, Intel Xeon).", "a film's r²SCAN+rVV10 relaxation in VASP, with steps from PET-MAD, 20 runs (34 to 36 atoms): 507 to 2,523 s each on 16 vCPUs (AMD EPYC, Intel Xeon).", "relaxations with the learned potential PET-MAD, 4 runs (34 to 36 atoms): 35 to 82 s each on 8 vCPUs (AMD EPYC, Intel Xeon).", "a film's single points in VASP, in r²SCAN+rVV10, r²SCAN, PBEsol and the LDA, with Bader's charges by critic2, 2 runs (34 to 36 atoms): 558 to 613 s each on 16 vCPUs (AMD EPYC).", "a film's one-shot HSE06 single point in VASP, after one in r²SCAN+rVV10, 2 runs (34 to 36 atoms): 393 to 430 s each on 16 vCPUs (AMD EPYC).", "a film's HSE06 single point in VASP, after one in r²SCAN+rVV10, 2 runs (34 to 36 atoms): 1,813 to 2,244 s each on 32 vCPUs (AMD EPYC).", "a crystal's single points in VASP, in r²SCAN+rVV10, r²SCAN, PBEsol and the LDA, with Bader's charges by critic2 (12 atoms): 222 s on 8 vCPUs (AMD EPYC).", "a crystal's one-shot HSE06 single point in VASP, after one in r²SCAN+rVV10, 3 runs (12 atoms): 152 to 197 s each on 8 vCPUs (AMD EPYC).", "a crystal's HSE06 single point in VASP, after one in r²SCAN+rVV10 (12 atoms): 718 s on 16 vCPUs (AMD EPYC).", "a crystal's single points in VASP, in r²SCAN+rVV10, r²SCAN, PBEsol and the LDA, with Bader's charges by critic2, 2 runs (12 atoms): 179 to 240 s each on 16 vCPUs (AMD EPYC).", "a crystal's HSE06 single point in VASP, after one in r²SCAN+rVV10, 2 runs (12 atoms): 1,148 to 1,197 s each on 32 vCPUs (AMD EPYC).", "a crystal's r²SCAN+rVV10 relaxation in VASP, with steps from PET-MAD, 2 runs (12 atoms): 330 to 446 s each on 8 vCPUs (Intel Xeon).", "a molecule's r²SCAN+rVV10 relaxation in VASP, and its single points in the other functionals, 2 runs (3 to 4 atoms): 344 to 457 s each on 16 vCPUs (AMD EPYC, Intel Xeon)."]}